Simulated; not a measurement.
{"formula": "Rb2CeNpO6", "space_group": "Fm-3m", "property": "relaxed structure and formation energy", "method": {"name": "r²SCAN+U (U = 1 eV on Ce and 1 eV on Np)", "program": "dft", "known_error": "On 18 oxides and halides of Np and Pu in our tests, each left out of the fit of its elements' energies, it missed measured formation enthalpies by 0.04 eV per atom on average, but, partly against estimated enthalpies, it put some halides 0.05 to 0.27 too low."}, "notes": ["A learned potential took the relaxation's first steps, and DFT finished it. No distortion of lower symmetry was looked for, except any that an order of spins or orbitals brings, so the crystal may be unstable against one.", "The values with spin–orbit coupling rest on a further run, with no atom moved and the spins started along c. All the others leave it out.", "The hull is built from a list of measured and predicted phases of these elements, in the same method. Most of those were relaxed by a learned potential and then loosely by DFT, which in a few left the potential's cell as it was.", "The energies of the metals with a U, and of O₂, F₂ and Cl₂, each have a shift that is fitted to measured formation enthalpies.", "The formation energy is relative to bcc Rb, Ce's fitted energy, Np's fitted energy and O₂'s fitted energy.", "Our list of phases has no other structure of this formula, so none was compared.", "The moments on neptunium are the spins alone, without the orbital moment, which opposes the spin and is usually as large or larger. The real moments on neptunium, and their order, may be quite different, or they may vanish.", "Neptunium has no stable isotope, so this crystal is radioactive.", "Its gap is called direct or indirect in the zone of the magnetic cell, which is twice as large as the crystal's primitive cell and folds its bands.", "The formation energy isn't corrected for spin–orbit coupling.", "In our tests on UO₂, CeO₂ and CeF₃, the gap in r²SCAN+U was about 1 to 3 eV too narrow (against the measured gaps in Chen and Kaltsoyannis, J. Phys. Chem. C 126, 11426, 2022; Lukens et al., Chemical Science, 2023; and Itoh et al., Journal of Luminescence, 2009).", "With spin–orbit coupling a gap in r²SCAN+U is usually too narrow, so it needn't be nearer the real one than the gap without.", "r²SCAN+U can choose the wrong magnetic order, or give one to a crystal that really has none."], "caution": "Some of these results are doubtful; see the notes after them.", "structure": {"cell": {"a": 8.67}, "sites": [["Rb", "8c", 0.25, 0.25, 0.25], ["Ce", "4a", 0, 0, 0], ["Np", "4b", 0.5, 0.5, 0.5], ["O", "24e", 0.2606, 0, 0]], "relaxed_in": "r²SCAN+U (U = 1 eV on Ce and 1 eV on Np)", "before_relaxation": {"source": "a calculated one from the Alexandria database", "space_group": "Fm-3m", "cell": {"a": 8.738}, "sites": [["Rb", "8c", 0.25, 0.25, 0.25], ["Ce", "4a", 0, 0, 0], ["Np", "4b", 0.5, 0.5, 0.5], ["O", "24e", 0.2608, 0, 0]]}}, "values": {"formation_energy_eV_per_atom": -2.942, "energy_above_hull_meV_per_atom": 47, "band_gap_eV": 2.28, "gap_is_direct": true, "least_direct_gap_eV": 2.28, "density_g_per_cm3": 6.56, "volume_Å3_per_atom": 16.29, "magnetic_order": "antiferromagnetic", "kind_of_order_is_decided_in_this_method": true, "net_moment_μB_per_formula_unit": 0.0, "band_gap_with_spin_orbit_eV": 1.76, "dimensions_of_bonding": 3, "is_polar": false, "nearest_neighbours_Å": {"Np–O": 2.08, "Ce–O": 2.26, "Rb–O": 3.07}, "neighbours": {"Rb": "12 O at 3.07 Å [RbO₁₂ cuboctahedron]", "Ce": "6 O at 2.26 Å [CeO₆ octahedron]", "Np": "6 O at 2.08 Å [NpO₆ octahedron]", "O": "1 Np at 2.08 Å, 1 Ce at 2.26 Å and 4 Rb at 3.07 Å"}, "shortest_distances_of_other_pairs_Å": {"Rb–Ce": 3.75, "Rb–Np": 3.75}, "lowest_mixture_of_other_formulas": [{"formula": "Rb2NpO4", "space_group": "I4/mmm", "share_of_atoms": 0.7, "formation_energy_eV_per_atom": -2.655, "structure_is_from": "the Materials Project"}, {"formula": "CeO2", "space_group": "Fm-3m", "share_of_atoms": 0.3, "formation_energy_eV_per_atom": -3.768, "structure_is_from": "the Materials Project"}], "energy_above_that_mixture_meV_per_atom": 47}, "notes_on_the_results": {"notes": ["Through its 6 O, Ce shares corners with 6 Np. Through its 6 O, Np shares corners with 6 Ce. That count leaves out Rb.", "Occupations of the f shells' natural orbitals, out of 1 for each spin, with U = 1 eV on Ce and 1 eV on Np: Ce, 0.11 × 3, 0.04 × 3, 0.00 in both spins; Np, majority 1.00, 0.36 × 3, 0.13 × 3 and minority 0.26 × 3, 0.13 × 3, 0.00. These 5f orbitals are found without spin–orbit coupling, which would mix them, so the real states are combinations of them.", "The electrons with a U may settle in several states, and this is the lowest that a search found in this cell."]}, "run_times": {"relaxation_and_ground_state": ["r²SCAN+U single point, 10 runs: from 4 s (10 atoms, 4×4×4 k-mesh, light settings) to 51 s (10 atoms, 4×4×4 k-mesh, spin-polarised) on 4 vCPUs, summing to 3.0 min.", "r²SCAN+U single point (20 atoms, 108 k-points, spin-polarised): 22 s on 16 vCPUs (Intel Xeon).", "r²SCAN+U search for the lowest filling of the orbitals, 2 runs (16 k-points, spin-polarised, light settings): 10 s (20 atoms) and 75 s (10 atoms) on 4 vCPUs.", "r²SCAN+U relaxation (10 atoms, 4×4×4 k-mesh, spin-polarised, 4 steps): 19 s on 4 vCPUs (AMD EPYC).", "r²SCAN+U single point with band energies, 2 runs (20 atoms, 108 k-points, spin-polarised): 27 s (bands at 3 k-points) and 35 s (bands at 39 k-points) on 16 vCPUs (Intel Xeon).", "r²SCAN+U single point with band energies (20 atoms, 25 k-points, bands at 7 k-points, spin-polarised): 26 s on 4 vCPUs (AMD EPYC).", "r²SCAN+U+SOC single point with band energies, 2 runs (20 atoms, 25 k-points): 1.9 min (bands at 7 k-points) and 6.3 min (with a search for the band edges over many further k-points) on 16 vCPUs.", "Together these used 2.9 vCPU-hours."]}}